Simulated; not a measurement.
{"formula": "ZrRh3", "space_group": "Pm-3m", "property": "sound speeds, the Debye temperature, and rough estimates of the thermal conductivity", "method": {"name": "Christoffel's equation for sound, starting from the crystal as relaxed in revTPSS", "program": "VASP 6.6.1", "run_in": "revTPSS", "by_quantity": ["Debye temperature, longitudinal speed of sound, transverse speed of sound: revTPSS, from the elastic constants"], "in_general": "The elastic constants, from strained cells in the ground state's own method, give the speeds and the Debye temperature. Cahill's model gives the conductivity of a glass, and Slack's formula a rough one for the crystal, with no scattering calculated and the anharmonicity guessed from Poisson's ratio. In our test on 51 measured crystals, with r²SCAN's elastic constants, Slack's was typically off by a factor of 2.6, either way. The ground state's own program gives the stresses. Our own scripts fit the elastic constants to them, and apply the published formulas."}, "structure": {"cell": {"a": 3.911}, "sites": [["Zr", "1a", 0, 0, 0], ["Rh", "3c", 0, 0.5, 0.5]], "relaxed_in": "revTPSS", "starting_structure": "a measured one from the Crystallography Open Database"}, "values": {"longitudinal_sound_speed_of_a_polycrystal_in_km/s": 6.1, "shear_sound_speed_of_a_polycrystal_in_km/s": 3.42, "Debye_mean_of_the_sound_speeds_in_km/s": 3.78, "highest_sound_speed_in_any_direction_in_km/s": 6.44, "lowest_sound_speed_in_any_direction_in_km/s": 2.86, "acoustic_impedance_of_a_polycrystal_in_MRayl": 67.7, "Debye_temperature_from_the_elastic_constants_in_K": 457, "least_lattice_thermal_conductivity_at_300_K_by_Cahill's_model_in_W/(m_K)": 1.02, "lattice_thermal_conductivity_at_300_K_by_Slack's_formula_in_W/(m_K)": null}, "notes_on_the_results": {"notes": ["Sound, from the elastic constants by VASP's revTPSS: in a polycrystal 6.10 km/s lengthwise and 3.42 in shear, from a bulk modulus of 239 GPa, a shear modulus of 130 GPa and a density of 11.10 g/cm³. Its acoustic impedance is 67.7 MRayl.", "The three waves' speeds in km/s are 5.70, 3.86 and 3.86 along a. Over all directions they range from 2.86 to 6.44.", "Debye temperature: 457 K, from a mean speed of 3.78 km/s, which is over the single crystal's directions and weights the slowest waves most.", "Cahill's model gives 1.02 W/(m K) at 300 K for the conductivity that its lattice would have as a glass, which is roughly the least that it could have.", "In revTPSS it is a metal, whose electrons carry and scatter heat, so Slack's estimate is left out."]}, "run_times": {"this_calculation": ["The learned potential PET-OMat, finite-difference Hessian to precondition DFT's relaxation, 2 runs (4 atoms): 1 s each on 4 vCPUs (Intel Xeon).", "VASP, revTPSS relaxation in a fixed cell for the elastic constants, 2 runs (4 atoms, 19×19×19 k-mesh, 1 step): 5.5 to 6.1 min each on 32 vCPUs (AMD EPYC).", "Together these used 6.1 vCPU-hours."]}}